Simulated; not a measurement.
{"formula": "HfTiO4", "space_group": "I4_1/a", "property": "vacancy", "of": {"defect": "Ti vacancy", "charge": 0}, "method": {"name": "r²SCAN supercell, relaxed in a fixed cell", "program": "dft", "known_error": "In 25 pure metals the vacancy's energy was 0.3 eV from the measured one on average and up to 1.1 eV off, and five vacancies other than O's in compounds with a gap were 0.2 to 1.1 eV too low; no alloy or metallic compound was checked, and of magnetic compounds only two oxides, whose O vacancies were 0.3 and 0.9 eV too high."}, "notes": ["It is in a supercell of 108 atoms that repeats every 10.4 Å.", "In the compound the chemical potential of Ti is at most its element's, and wherever it is lower, the vacancy costs less by as much.", "Only the neutral defect was calculated, though in a crystal with a gap a charged one may cost less.", "The values leave out spin–orbit coupling.", "The remaining notes are on the crystal's structure and ground state.", "In a wide-gap oxide of Ti, V, Nb, Ta, Mo or W, the gap in r²SCAN is typically 0 to 15% below the measured edge of absorption, by our tests."], "caution": "Some of these results are doubtful; see the notes after them.", "structure": {"origin_choice": 2, "cell": {"a": 4.944, "c": 10.421}, "sites": [["Hf", "4a", 0, 0.25, 0.125], ["Ti", "4b", 0, 0.25, 0.625], ["O", "16f", 0.1862, 0.0172, 0.2885]], "relaxed_in": "r²SCAN", "starting_structure": "a calculated one from the Alexandria database"}, "values": {"formation_energy_with_its_atom_put_in_its_element_eV": 13.74, "element_as": "ω-Ti (space group P6/mmm, lower in r²SCAN than its usual form)", "change_of_net_moment_muB": 0.0}, "ground_state": {"method": "r²SCAN", "program": "dft", "energy_above_hull_meV_per_atom": 19, "magnetic_order": "none"}, "notes_on_the_results": {"notes": ["With no atom moved, it would take 18.33 eV in a run without spin, and perhaps far less with spin.", "Relaxing moves the nearest atoms: 4 O by 0.10 Å inwards on average. That counts only the distance from the site, and the whole move is up to 1.14 Å. The distances that shorten by 0.4 Å or more, to under 3.6 Å, are 2 O–Ti from 2.66 to 2.16 Å, 2 O–O from 2.90 to 1.45 Å, 2 Hf–O from 4.20 to 3.13 Å, 2 Hf–O from 3.69 to 3.14 Å, 2 Hf–O from 4.06 to 3.22 Å, 2 O–Ti from 3.80 to 3.07 Å and 12 more, which may include new bonds.", "The crystal's gap in r²SCAN is 3.70 eV, and the vacancy leaves 4.0 electrons in it, about 0.9 eV above the valence band.", "A learned potential (PET-OMat) gave DFT its first guess. It also pushed the atoms around this vacancy to look for other minima, and the lowest that it reached in that way led DFT to a higher form. Four further starting structures for DFT had a new bond or two between the vacancy's anions. One of those gave the lowest form. Also relaxed: the same site from a starting structure with bonded anions, 0.18 eV higher (its largest move is O's 1.08 Å and its shortest new contact is O–O at 1.20 Å); the same site from a pushed guess, 0.23 eV higher (its largest move is O's 1.14 Å, its shortest new contact is O–O at 1.43 Å and its highest filled level lies about 0.5 eV above the valence band); the same site from the undistorted crystal, 1.80 eV higher (its largest move is O's 0.14 Å); the same site from a starting structure with bonded anions, 3.95 eV higher."]}, "run_times": {"this_property": ["The learned potential PET-OMat, relaxations of a supercell with a vacancy (107 atoms, 1 defect position): 2.3 min on 16 vCPUs (AMD EPYC).", "r²SCAN relaxation in a fixed cell, 9 runs (4 k-points): from 39 s (108 atoms, 5 steps) to 3.0 min (107 atoms, 23 steps) on 16 vCPUs (AMD EPYC), summing to 16 min.", "r²SCAN single point, 16 runs: from 45 s (107 atoms, 4 k-points, spin-polarised) to 1.8 min (107 atoms, 3×3×3 k-mesh) on 16 vCPUs (AMD EPYC), summing to 16 min.", "r²SCAN single point, 3 runs: from 6 s (12 atoms, 36 k-points) to 94 s (107 atoms, 4 k-points) on 4 vCPUs (AMD EPYC), summing to 1.9 min.", "Together these used 9.1 vCPU-hours.", "Its runs, timed or not, include those on the perfect crystal, but not any shared ones behind its element's energy."]}}